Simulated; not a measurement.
{"formula": "Mg3MnAu6", "space_group": "P2_1/m", "property": "orbital make-up of the electronic states", "method": {"name": "r²SCAN, with Löwdin's projections of the states", "program": "our DFT code", "known_error": "In our tests on 61 crystals, our DFT code and VASP agreed within 0.05 eV on a centre and 1 point on a share nine times in ten, but another choice of orbitals often changes a share by 10 to 60% of itself, and typically moves a centre by 0.1 eV, or by 0.3 for an early metal's d and 0.7 for a metal's p."}, "notes": ["Our DFT code projects the states on free atoms' orbitals, made orthogonal by Löwdin's method, and our own script averages over energy, so counts and shares are approximate.", "A shell's centre is the mean energy of the middle 80% of its filled states, over all its element's atoms, and its marks are the means around their 10% and 90% points. Its count includes its share of the bonds, so a formally empty shell has one too.", "Energies are from the Fermi level, and states are counted down to −12 eV. A shell may have gaps between its marks, so its centre is a mean and needn't be a level. Weight in a distant band can pull a mark far out, and the centre too.", "Densities of states are of both spins, and are converged to about 5%, except beside narrow peaks and in dips. Those at the Fermi level are averaged over about 0.1 eV, so beside a steep edge they take in its tail.", "These states are calculated without spin–orbit coupling, which would split Au 5d.", "The remaining notes are on the crystal's structure and ground state.", "r²SCAN can give a metal moments that are too large, or that the real one lacks, and can choose the wrong order."], "caution": "Some of these results are doubtful; see the notes after them.", "values": {"filled_shells": {"Mn 3d": {"electrons_per_atom": 5.5, "centre_eV": -3.54, "lower_mark_eV": -5.7, "upper_mark_eV": -2.0}, "Au 5d": {"electrons_per_atom": 9.8, "centre_eV": -4.87, "lower_mark_eV": -6.3, "upper_mark_eV": -3.2}}, "states_at_the_fermi_level_per_eV_per_atom": 0.32, "mean_states_per_eV_per_atom_in_ranges_from_the_fermi_level": {"−1.5 to 0 eV": 0.3, "−0.3 to 0 eV": 0.31, "0 to 0.3 eV": 0.3, "0 to 1.5 eV": 0.35}, "shares_at_the_fermi_level_percent": {"Au 5d": 12, "Mn 3d": 12, "the rest": 77}, "states_at_the_fermi_level_per_eV_per_atom_of_its_element": {"Mn 3d": 0.38, "Au 5d": 0.063}}, "structure": {"cell": {"a": 7.771, "b": 4.711, "c": 10.14, "beta": 111.26}, "sites": [["Mg", "2e", 0.0477, 0.25, 0.3796], ["Mg", "2e", 0.2754, 0.25, 0.9854], ["Mg", "2e", 0.856, 0.25, 0.7819], ["Mn", "2e", 0.4547, 0.25, 0.5796], ["Au", "2e", 0.1539, 0.25, 0.6747], ["Au", "2e", 0.3646, 0.25, 0.2902], ["Au", "2e", 0.5582, 0.25, 0.8659], ["Au", "2e", 0.6677, 0.25, 0.1696], ["Au", "2e", 0.7532, 0.25, 0.4866], ["Au", "2e", 0.9743, 0.25, 0.0789]], "relaxed_in": "r²SCAN", "starting_structure": "a calculated one from the Alexandria database"}, "ground_state": {"method": "r²SCAN", "program": "our DFT code", "energy_above_hull_meV_per_atom": 25, "magnetic_order": "antiferromagnetic", "kind_of_order_is_decided_in_this_method": false}, "notes_on_the_results": {"notes": ["Within 1.5 eV of the Fermi level the density of states, per eV and atom and averaged over about 0.1 eV, is highest (0.49) at +1.40 eV. Within 1.5 eV of the Fermi level it is lowest (0.27) at the lower end of that range.", "The rest of the states lies in shells that aren't named, such as most elements' outer s, or in no orbital, as between the atoms. At the Fermi level it is so large that the named shells are a poor description. Most metals' empty p shells aren't projected on, so their neighbours' counts and shares take in part of that weight.", "The remaining notes are on the crystal's structure and ground state.", "The magnetic order is undecided, since the lowest states are too close to rank with confidence."]}, "run_times": {"this_property": ["Our DFT code, r²SCAN single point with density of states (40 atoms, 120 k-points, 504-point k-mesh for the density of states, spin-polarised): 14 min on 16 vCPUs (Intel Xeon)."]}}